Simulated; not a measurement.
{"material": "amorphous SiO₂/largely crystalline HfO₂ with an oxide layer of 50% Ga and 50% In, at 10.9×10¹⁴ cations/cm²", "family": "thinner and thicker dipole layers between amorphous silica and largely crystalline hafnia", "design": {"dopant": "In", "codopant": "Ga", "share": 50, "cations": 12}, "added_cations_1e14_per_cm2": {"Ga": 5.44, "In": 5.44}, "method": "Learned potentials made this structure. NEP89 quenched the two films, and PET-MAD relaxed them, and then, with every mass set to 25 u, melted the middle of the stack at 5000 K, held it at 3200 K for 4.5 ps, cooled it to 1400 K in 9 ps and then to 100 K, and relaxed it. r²SCAN at 500 eV (PAW, Γ point, dipole correction) then relaxed it for up to 12 steps, towards 0.12 eV/Å. Atoms tagged 0 stayed where the potentials put them, and those tagged 2 moved as one body. The undoped stacks' and crystalline oxides' values were calculated beforehand in the DFT code, with the same PAW files. A threshold shift is the vacuum step of a blank, which is the same stack with a layer of HfO₂, less this stack's. The blank's layer has as many cations as this one. What HSE06 adds to the blank is taken from a blank with eight. No cell was tested for whether bonds still join the silica to the hafnia.", "check_against_measurements": "At this dose the method failed its check. With La, Al and Y, mean shifts from the blank were 0.37 V off, where predicting no shift gives 0.29, though the three came out in the measured order. From the stack with no layer, which wasn't the check's zero, they were 0.20 V off. The measured values were interpolated or scaled from other doses, and the other elements and quantities are unchecked at this one. No measured shift was compared for Ga. No measured shift was compared for In.", "limits": "There is no silicon channel, gate metal or fixed charge, and the layer was put at the interface by hand. The potentials have no explicit long-range electrostatics. PET-MAD's energies favour large dipoles more than r²SCAN's do, so it probably exaggerates differences between layers. The slab's free faces can set its gap. The melt's height is fixed by an assumed volume for each oxide, which the added thickness mostly repeats.", "note": "This is one small glass. Its step scatters from glass to glass by 0.6 to 1.2 V, depending on the layer, so only the mean of many is a prediction. A state's shares are as the DFT code divides it among the atoms, and another division would give other shares.", "zero_of_the_shifts": "The blank only adds HfO₂ to HfO₂, which should shift nothing, yet its vacuum step lies 0.41 ± 0.05 V from that of the stack with no layer, for an unknown cause. So the zero of these shifts is unsure by about that much, and those from the blank were mostly more negative than the measured ones. This layer's mean shift is negative from the blank and positive from the stack with no layer, so the calculation doesn't show which way it moves a threshold.", "threshold_shift_of_all_cells_V": {"mean": -0.045, "standard_error": 0.074, "cells": 126, "mean_from_the_stack_with_no_layer": 0.359}, "r2SCAN": {"vacuum_step_hafnia_less_silica_eV": -0.736, "slab_gap_eV": 2.797, "highest_filled_state_shares": {"O": 0.95, "Si": 0.0, "Hf": 0.04, "In": 0.0, "Ga": 0.0}, "lowest_empty_state_shares": {"O": 0.55, "Si": 0.04, "Hf": 0.03, "In": 0.34, "Ga": 0.05}, "threshold_shift_V": -1.543, "largest_force_left_eV_per_angstrom": 0.081, "dopants": {"Ga": {"effective_coordination_number": 4.06, "oxygen_bond_angstrom": 1.861, "share_of_its_oxygens_on_Si": 0.3, "share_of_its_oxygens_on_Hf": 0.55}, "In": {"effective_coordination_number": 4.35, "oxygen_bond_angstrom": 2.116, "share_of_its_oxygens_on_Si": 0.39, "share_of_its_oxygens_on_Hf": 0.52}}, "Si_O_Si_bridges": 41, "oxygens_on_one_Si": 14, "O_O_bonds": 0}, "structure_from_the_learned_potentials": {"cell_angstrom": [10.5, 10.5, 30.0], "elements": "O O O Si O O Si O O Si Si Si O O Si Si O Si O Si O Si Si Si O O Si O Si O O O Si Si O O Si O O Si O O Si O O O O O O O O O O Si O Si Si O O Si O O O O O O O O Si O O O O Hf Hf O O O O O O O O Hf Hf O O Hf O O O Hf O O O O Hf Hf O O O O Hf O Hf O O O Hf O Hf Hf O O O O O Hf Hf Hf O O O Hf Hf O O Hf O Hf O O O Hf O Hf O O O O Hf O Hf O In O O In O O O O In O Ga Ga Ga In Ga Ga O O O O O O Ga O In O O In O O", "tags": "011011110011110001000010000011011101011110111101000011001110011110001010212112212221211212111111112222111222212212111221122122111222221121122211111111111111111111111111111111", "positions_angstrom": [[9.99, 1.163, 5.363], [2.375, 7.314, 19.207], [6.905, 6.687, 15.124], [6.334, 0.602, 7.153], [10.265, 8.234, 9.287], [7.481, 1.33, 10.897], [8.436, 2.77, 11.237], [0.4, 9.443, 11.362], [8.33, 4.993, 7.855], [7.31, 4.896, 9.119], [0.041, 1.766, 9.323], [4.482, 8.652, 9.909], [5.239, 9.971, 10.431], [7.25, 9.068, 14.147], [10.016, 8.405, 7.743], [2.273, 7.023, 6.973], [2.165, 5.665, 6.075], [6.045, 6.408, 11.244], [5.89, 4.426, 8.439], [10.462, 2.546, 6.152], [2.137, 4.033, 8.144], [7.879, 7.685, 5.929], [0.504, 6.185, 11.512], [8.198, 4.75, 6.238], [9.816, 9.944, 7.242], [5.176, 10.099, 6.601], [4.969, 8.501, 6.823], [7.59, 0.715, 6.134], [7.95, 5.692, 15.832], [7.058, 6.26, 9.962], [8.616, 7.689, 7.367], [3.336, 4.48, 12.998], [7.516, 10.05, 15.421], [9.669, 8.548, 10.74], [2.608, 6.528, 8.498], [7.717, 3.822, 10.261], [9.007, 10.452, 5.918], [7.261, 1.139, 14.931], [3.276, 4.742, 10.364], [7.96, 0.135, 9.798], [2.619, 9.691, 12.57], [3.49, 7.952, 6.378], [6.353, 7.694, 13.981], [9.646, 7.111, 11.472], [9.436, 0.575, 9.393], [5.525, 4.901, 11.612], [8.546, 9.016, 5.166], [8.352, 2.913, 12.821], [6.987, 0.029, 8.518], [0.841, 7.789, 7.022], [8.214, 6.169, 5.396], [1.482, 3.083, 5.791], [4.804, 7.358, 10.832], [4.082, 4.161, 11.628], [6.249, 7.796, 6.085], [5.566, 3.624, 7.04], [2.187, 5.18, 9.294], [6.758, 7.064, 12.53], [1.511, 1.388, 9.868], [2.477, 4.132, 6.559], [10.492, 2.224, 7.735], [9.921, 2.674, 10.579], [4.145, 2.505, 11.402], [2.855, 8.942, 10.064], [1.754, 7.234, 11.778], [5.664, 2.043, 7.353], [4.088, 3.887, 6.412], [4.992, 8.235, 8.412], [1.929, 8.799, 11.395], [6.736, 4.058, 5.992], [0.784, 5.424, 10.098], [9.41, 3.754, 5.808], [3.567, 0.388, 22.82], [9.193, 0.452, 20.737], [2.154, 5.644, 23.305], [5.303, 5.132, 17.55], [2.453, 5.658, 21.202], [8.775, 2.146, 24.785], [8.777, 9.142, 24.786], [4.953, 0.661, 13.603], [1.039, 0.395, 23.02], [6.29, 3.896, 23.02], [0.718, 9.146, 24.832], [6.545, 5.798, 18.942], [10.071, 0.394, 24.412], [0.374, 0.471, 19.404], [2.423, 3.961, 19.292], [2.156, 9.144, 23.306], [4.93, 5.562, 20.388], [8.776, 5.646, 24.787], [2.5, 2.028, 21.12], [8.854, 3.934, 20.709], [4.929, 9.011, 21.165], [5.907, 2.129, 17.231], [10.168, 5.668, 20.949], [5.686, 0.015, 19.243], [3.772, 7.327, 20.658], [6.661, 1.913, 19.154], [8.819, 7.389, 22.828], [3.525, 9.142, 24.778], [8.819, 0.39, 22.829], [0.717, 2.146, 24.833], [1.194, 9.057, 19.447], [7.654, 5.662, 21.113], [1.055, 5.629, 19.457], [6.291, 0.397, 23.02], [3.566, 3.892, 22.822], [1.038, 3.894, 23.017], [4.819, 7.394, 24.407], [10.198, 9.1, 20.883], [7.407, 9.146, 23.313], [2.154, 2.146, 23.305], [10.349, 7.362, 19.037], [5.965, 2.145, 24.834], [5.073, 7.767, 18.902], [8.392, 0.876, 18.848], [10.279, 3.885, 19.23], [4.818, 0.394, 24.406], [10.071, 3.894, 24.411], [1.083, 2.366, 19.622], [10.162, 2.235, 21.096], [1.04, 7.394, 23.019], [6.292, 7.396, 23.022], [3.792, 3.914, 20.729], [4.819, 3.894, 24.406], [5.966, 5.644, 24.834], [7.724, 9.324, 21.192], [5.065, 1.003, 15.472], [7.556, 7.592, 19.345], [7.406, 2.146, 23.312], [3.524, 2.143, 24.776], [3.526, 5.646, 24.777], [0.719, 5.644, 24.832], [10.071, 7.394, 24.411], [2.426, 9.148, 21.183], [9.038, 7.392, 20.711], [3.568, 7.39, 22.821], [7.629, 2.051, 21.117], [8.95, 9.836, 16.071], [8.816, 3.893, 22.829], [7.406, 5.645, 23.314], [5.965, 9.147, 24.833], [3.954, 0.281, 20.692], [7.327, 3.87, 19.235], [5.502, 0.95, 11.734], [0.382, 5.206, 12.757], [0.722, 5.437, 17.408], [4.483, 9.358, 17.712], [4.911, 2.249, 20.292], [1.502, 4.285, 15.2], [1.055, 2.17, 17.543], [8.21, 9.267, 10.653], [10.084, 0.641, 17.23], [4.337, 2.96, 15.34], [5.615, 3.797, 16.452], [8.306, 2.687, 14.674], [2.796, 3.337, 14.291], [0.06, 7.404, 16.811], [0.484, 3.708, 16.67], [0.727, 5.781, 14.424], [7.321, 4.159, 15.436], [3.021, 10.249, 18.994], [1.398, 7.422, 14.997], [7.965, 5.895, 17.411], [6.188, 9.929, 16.392], [1.997, 1.836, 13.682], [6.38, 8.908, 19.969], [3.609, 10.108, 15.955], [2.975, 8.742, 14.446], [4.781, 7.883, 14.159], [0.738, 9.27, 17.406], [2.157, 1.4, 11.78], [9.505, 6.015, 15.331], [9.634, 2.57, 15.912]]}, "structure_after_r2SCAN": {"cell_angstrom": [10.5, 10.5, 30.0], "elements": "O O O Si O O Si O O Si Si Si O O Si Si O Si O Si O Si Si Si O O Si O Si O O O Si Si O O Si O O Si O O Si O O O O O O O O O O Si O Si Si O O Si O O O O O O O O Si O O O O Hf Hf O O O O O O O O Hf Hf O O Hf O O O Hf O O O O Hf Hf O O O O Hf O Hf O O O Hf O Hf Hf O O O O O Hf Hf Hf O O O Hf Hf O O Hf O Hf O O O Hf O Hf O O O O Hf O Hf O In O O In O O O O In O Ga Ga Ga In Ga Ga O O O O O O Ga O In O O In O O", "tags": "011011110011110001000010000011011101011110111101000011001110011110001010212112212221211212111111112222111222212212111221122122111222221121122211111111111111111111111111111111", "positions_angstrom": [[9.99, 1.163, 5.363], [2.555, 7.339, 18.948], [6.996, 6.842, 15.064], [6.334, 0.602, 7.153], [10.26, 8.22, 9.281], [7.535, 1.337, 10.863], [8.491, 2.776, 11.185], [0.394, 9.427, 11.342], [8.33, 4.993, 7.855], [7.31, 4.896, 9.119], [0.08, 1.737, 9.303], [4.48, 8.648, 9.904], [5.242, 9.953, 10.439], [7.256, 9.16, 13.911], [10.016, 8.405, 7.743], [2.273, 7.023, 6.973], [2.165, 5.665, 6.075], [6.036, 6.397, 11.202], [5.89, 4.426, 8.439], [10.462, 2.546, 6.152], [2.137, 4.033, 8.144], [7.879, 7.685, 5.929], [0.503, 6.169, 11.451], [8.198, 4.75, 6.238], [9.816, 9.944, 7.242], [5.176, 10.099, 6.601], [4.969, 8.501, 6.823], [7.59, 0.715, 6.134], [8.027, 5.762, 15.654], [7.064, 6.271, 9.931], [8.616, 7.689, 7.367], [3.37, 4.464, 12.949], [7.575, 10.124, 15.191], [9.661, 8.53, 10.736], [2.608, 6.528, 8.498], [7.751, 3.811, 10.217], [9.007, 10.452, 5.918], [7.276, 1.207, 14.719], [3.262, 4.744, 10.346], [7.99, 0.128, 9.778], [2.635, 9.682, 12.486], [3.49, 7.952, 6.378], [6.388, 7.761, 13.876], [9.642, 7.09, 11.457], [9.468, 0.554, 9.378], [5.545, 4.879, 11.545], [8.546, 9.016, 5.166], [8.42, 2.963, 12.752], [6.987, 0.029, 8.518], [0.841, 7.789, 7.022], [8.214, 6.169, 5.396], [1.482, 3.083, 5.791], [4.783, 7.337, 10.808], [4.098, 4.146, 11.574], [6.249, 7.796, 6.085], [5.566, 3.624, 7.04], [2.178, 5.182, 9.28], [6.776, 7.048, 12.465], [1.549, 1.341, 9.825], [2.477, 4.132, 6.559], [10.492, 2.224, 7.735], [9.971, 2.667, 10.534], [4.182, 2.5, 11.323], [2.852, 8.943, 10.005], [1.755, 7.219, 11.689], [5.664, 2.043, 7.353], [4.088, 3.887, 6.412], [4.992, 8.235, 8.412], [1.922, 8.787, 11.332], [6.736, 4.058, 5.992], [0.75, 5.417, 10.026], [9.41, 3.754, 5.808], [3.764, 0.399, 22.561], [9.387, 0.465, 20.497], [2.351, 5.656, 23.046], [5.419, 5.17, 17.412], [2.633, 5.673, 20.937], [8.972, 2.158, 24.526], [8.974, 9.153, 24.527], [4.906, 0.677, 13.508], [1.236, 0.407, 22.761], [6.487, 3.908, 22.761], [0.914, 9.157, 24.573], [6.722, 5.816, 18.768], [10.268, 0.406, 24.153], [0.551, 0.479, 19.174], [2.605, 3.976, 19.027], [2.352, 9.156, 23.046], [5.116, 5.574, 20.199], [8.973, 5.658, 24.528], [2.693, 2.039, 20.857], [9.056, 3.937, 20.442], [5.117, 9.028, 20.933], [6.041, 2.192, 17.032], [10.356, 5.66, 20.675], [5.86, 0.033, 19.021], [3.951, 7.346, 20.419], [6.837, 1.932, 18.922], [9.016, 7.401, 22.569], [3.722, 9.154, 24.519], [9.016, 0.402, 22.57], [0.914, 2.157, 24.574], [1.369, 9.082, 19.204], [7.845, 5.675, 20.847], [1.248, 5.651, 19.204], [6.488, 0.409, 22.761], [3.763, 3.903, 22.563], [1.235, 3.906, 22.758], [5.016, 7.406, 24.148], [10.396, 9.11, 20.655], [7.604, 9.157, 23.054], [2.35, 2.157, 23.046], [10.522, 7.392, 18.808], [6.162, 2.156, 24.574], [5.251, 7.756, 18.695], [8.563, 0.867, 18.604], [10.456, 3.879, 18.915], [5.015, 0.405, 24.146], [10.268, 3.906, 24.152], [1.279, 2.364, 19.355], [10.361, 2.266, 20.827], [1.237, 7.406, 22.76], [6.489, 7.408, 22.763], [3.968, 3.929, 20.474], [5.016, 3.906, 24.147], [6.162, 5.656, 24.575], [7.92, 9.346, 20.939], [5.103, 1.055, 15.36], [7.732, 7.617, 19.117], [7.602, 2.157, 23.053], [3.721, 2.154, 24.516], [3.723, 5.658, 24.518], [0.916, 5.655, 24.573], [10.268, 7.405, 24.152], [2.614, 9.157, 20.923], [9.228, 7.41, 20.465], [3.765, 7.402, 22.561], [7.826, 2.053, 20.86], [9.033, 9.916, 15.781], [9.013, 3.905, 22.57], [7.603, 5.657, 23.055], [6.162, 9.158, 24.574], [4.143, 0.306, 20.454], [7.512, 3.876, 19.004], [5.568, 0.972, 11.688], [0.432, 5.153, 12.661], [0.834, 5.497, 17.181], [4.641, 9.33, 17.519], [5.103, 2.273, 20.056], [1.502, 4.242, 15.074], [1.21, 2.15, 17.284], [8.212, 9.261, 10.635], [10.177, 0.656, 17.005], [4.37, 2.995, 15.236], [5.68, 3.861, 16.28], [8.333, 2.756, 14.584], [2.812, 3.308, 14.217], [0.112, 7.44, 16.606], [0.508, 3.729, 16.583], [0.801, 5.76, 14.311], [7.343, 4.265, 15.231], [3.19, 10.282, 18.759], [1.479, 7.41, 14.841], [8.13, 5.901, 17.234], [6.289, 9.972, 16.206], [2.021, 1.797, 13.621], [6.564, 8.931, 19.74], [3.686, 10.138, 15.837], [3.014, 8.78, 14.369], [4.815, 7.915, 14.068], [0.825, 9.303, 17.164], [2.228, 1.35, 11.729], [9.56, 6.079, 15.11], [9.616, 2.636, 15.858]]}, "run_times": ["melt and quench of 2 cells with the learned potential PET-MAD, 64 runs (174 atoms): 2,272 to 5,808 s each on 4 vCPUs (AMD EPYC, Intel Xeon).", "r²SCAN relaxation, 127 runs (174 atoms): 98 to 1,355 s each on 16 vCPUs (AMD EPYC, Intel Xeon).", "HSE06 single point, 4 runs (174 atoms): 565 to 763 s each on 16 vCPUs (AMD EPYC)."]}